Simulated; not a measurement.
{"formula": "Sr3CaSi8", "space_group": "R32", "property": "optical response and colour of a metal", "method": {"name": "r²SCAN", "program": "dft", "known_error": "In our tests on 21 metals, its reflectance near 633 nm missed the measured one by 4 percentage points in the median, but by 19 to 28 in copper, TiN and AuAl₂, and in an earlier test by 38 in VN."}, "notes": ["The spectrum is that of independent particles, without local fields or spin–orbit coupling. The free electrons' damping isn't calculated, but taken as 0.1 eV. The transitions between bands are smeared by 0.1 eV, and their lifetimes, which would smooth peaks and dips, are left out.", "A reflectance is a flat surface's at normal incidence, and the colour is that of its mirror reflection in daylight. They and ε are means over polarisations. The film is free-standing and has that mean ε, and the sunlight is AM1.5G. The sphere is far smaller than the wavelength, and a value for a range is a mean over photon energy."], "caution": "Some of these results are doubtful; see the notes after them.", "values": {"unscreened_plasma_energy_of_free_electrons_eV": null, "polarisation_of_plasmon_and_onset": "none, as they are those of the mean ε", "lowest_plasmon_eV": null, "interband_onset_eV": null, "reflectance_percent": {"450 nm": 52, "550 nm": 50, "633 nm": 52, "650 nm": 52}, "permittivity_at_633_nm": {"ε1": 19, "ε2": 24}, "interband_ε2": {"0.5 eV": 3.6, "0.75 eV": 3.9, "1 eV": 4.4, "1.25 eV": 4.3, "1.5 eV": 12, "2 eV": 25, "3 eV": 23, "5 eV": 9.3}, "colour_CIELAB": {"L*": 77, "a*": 1, "b*": 0, "C*": 1}, "sunlight_absorbed_by_an_opaque_piece_percent": 52, "daylight_through_a_10_nm_film_percent": 18, "width_of_hyperbolic_range_eV": 0.0, "absorption_of_a_small_sphere_in_water_um2_per_um3": {"400 to 700 nm": 8.8, "700 to 1350 nm": 1.5}, "mean_interband_ε2_from_800_to_2500_nm": 5.3}, "structure": {"cell": {"a": 9.167, "c": 11.303}, "sites": [["Sr", "9d", 0.2503, 0, 0], ["Ca", "3b", 0, 0, 0.5], ["Si", "6c", 0, 0, 0.2069], ["Si", "18f", 0.0486, 0.6009, 0.9008]], "relaxed_in": "r²SCAN", "starting_structure": "a calculated one from the Materials Project"}, "ground_state": {"method": "r²SCAN", "program": "dft", "energy_above_hull_meV_per_atom": 15, "magnetic_order": "none"}, "notes_on_the_results": {"notes": ["In this method it is a semimetal, whose few free carriers depend on how the Fermi level is smeared. Their plasma energy comes out about 1.0 eV (1.0 across c and 1.1 along c), which is too rough to count as a value, and the plasmon gets none either.", "Up to 8 eV, the mean ε₂ of the transitions between bands has local peaks of 25 at 2.0 eV and 24 at 2.9 eV. It is already over 1 at 0.3 eV, the lowest energy that is looked at, so no onset is given.", "The absorption of a small sphere of it in water has no strong, clear peak between 0.5 and 5 eV, but rises to 57 μm² per μm³ by 5 eV. The sphere's plasmon needs ε₁ near −3.5 and a small ε₂.", "From 2.92 eV to 3.03 eV, ε₁ is negative for one polarisation and positive for another. But to count as hyperbolic it has to be larger in size than ε₂ in both, and no such range is 0.05 eV wide. Within that stretch it comes nearest at 3.01 eV, where ε is 1.0 + 24i across c and −0.84 + 21i along c.", "The remaining notes are on the crystal's structure and ground state.", "The ground state's bands, in r²SCAN, touch or overlap only slightly, and that functional can close a real gap."]}, "run_times": {"this_property": ["r²SCAN single point with independent-particle optics (12 atoms, 256 k-points, 133 bands, k·p interpolation between the k-points): 90 s on 4 vCPUs (AMD EPYC)."]}}